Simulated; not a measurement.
{"formula": "Rb2InGaBr6", "space_group": "Fm-3m", "property": "Bader charges", "method": {"name": "r²SCAN+rVV10, with Bader's analysis of the density", "program": "our DFT code", "known_error": "In our tests on over 100 crystals, our DFT code's and VASP's mean charges of an element differed by 0.01 e in the median, and by about 0.3 e at most, in perchlorates, where our DFT code's match a calculation with all the electrons."}, "notes": ["A Bader charge is not an oxidation state: in a salt it's usually smaller, and in an alloy it also counts how the atoms share the space.", "Our own script averages the atoms' charges, and gives any maximum of the density on a bond between two like atoms of a non-metal or metalloid to those atoms."], "caution": "The crystal's structure or ground state is in some doubt; see the notes after the results.", "values": {"mean_charges_e": {"Rb": 0.89, "In": 1.46, "Ga": 0.75, "Br": -0.67}, "mean_basin_volumes_Å3": {"Rb": 32.6, "In": 15.3, "Ga": 18.8, "Br": 40.0}}, "structure": {"cell": {"a": 11.078}, "sites": [["Rb", "8c", 0.25, 0.25, 0.25], ["In", "4a", 0, 0, 0], ["Ga", "4b", 0.5, 0.5, 0.5], ["Br", "24e", 0.2422, 0, 0]], "relaxed_in": "r²SCAN+rVV10", "starting_structure": "a calculated one from the Open Quantum Materials Database"}, "ground_state": {"method": "r²SCAN+rVV10", "program": "our DFT code", "energy_above_hull_meV_per_atom": 76, "magnetic_order": "none"}, "notes_on_the_results": {"notes": ["The remaining notes are on the crystal's structure and ground state.", "At its size, the gap in r²SCAN+rVV10 is typically 20 to 40% too narrow, by our tests, and can be under half the real one."]}, "run_times": {"this_property": ["Our DFT code, r²SCAN+rVV10 single point with Bader charges (10 atoms, 5×5×5 k-mesh): 9 s on 4 vCPUs (AMD EPYC)."]}}